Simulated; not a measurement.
{"formula": "CuMoO4", "space_group": "Cmcm", "property": "electric field gradients and quadrupole couplings", "method": {"name": "r²SCAN+U (U = 3 eV on Cu and 2.7 eV on Mo)", "program": "dft", "known_error": "In our tests on 74 crystals, none a known magnet or with a U, 83 quadrupole couplings lay typically 10% from the measured ones, but small ones can be far off, and in four salts with nearly degenerate d orbitals Fe's Mössbauer splittings were mostly 1.6 to 3 times too large."}, "notes": ["The gradients are for atoms at rest. Vzz is the tensor's principal value of largest size. A coupling is the size of eQVzz/h, for the isotope's tabulated quadrupole moment Q (Stone, IAEA, INDC(NDS)-0833, 2021). A site's number counts its element's sites in the structure's order.", "The remaining notes are on the crystal's structure and ground state.", "In our tests on ten oxides and oxychlorides of divalent Cu, the gap in r²SCAN with a U missed measured ones by 0.4 eV on average, and was from 1.0 too narrow to 0.4 too wide.", "r²SCAN+U can choose the wrong magnetic order, or give one to a crystal that really has none."], "caution": "The crystal's structure or ground state is in some doubt; see the notes after the results.", "structure": {"cell": {"a": 5.64, "b": 9.227, "c": 5.914}, "sites": [["Cu", "4a", 0, 0, 0], ["Mo", "4c", 0, 0.3615, 0.25], ["O", "8f", 0, 0.2525, 0.016], ["O", "8g", 0.234, 0.9787, 0.25]], "relaxed_in": "r²SCAN+U (U = 3 eV on Cu and 2.7 eV on Mo)", "starting_structure": "a calculated one from the Open Quantum Materials Database"}, "values": {"sites": {"Cu": {"Vzz_1e21_V_per_m2": -21.6, "asymmetry": 0.09, "Vzz_axis": "at 89° to its shortest bond (to O)", "isotope": "63Cu", "quadrupole_coupling_size_MHz": 115, "highest_NQR_line_MHz": 57.5}, "Mo": {"Vzz_1e21_V_per_m2": 2.94, "asymmetry": 0.27, "isotope": "95Mo", "quadrupole_coupling_size_MHz": 1.57, "highest_NQR_line_MHz": 0.463}, "O1": {"Vzz_1e21_V_per_m2": -1.45, "asymmetry": 0.27, "isotope": "17O", "quadrupole_coupling_size_MHz": 0.9, "highest_NQR_line_MHz": 0.266}, "O2": {"Vzz_1e21_V_per_m2": -4.94, "asymmetry": 0.51, "isotope": "17O", "quadrupole_coupling_size_MHz": 3.06, "highest_NQR_line_MHz": 0.878}}}, "ground_state": {"method": "r²SCAN+U", "program": "dft", "energy_above_hull_meV_per_atom": 43, "magnetic_order": "antiferromagnetic"}, "notes_on_the_results": {"notes": ["Among the atoms of Cu, Vzz lies along 2 different directions.", "By Löwdin's projections, Cu's d orbitals hold 9.22 electrons, and dxy + dx²−y² − (dxz + dyz)/2 − dz² is −0.70, with z along the axis of Vzz. These counts move charge from anions to cations, so they compare only between sites with like neighbours, and to about 0.03 electron. A positive imbalance makes Vzz more positive, but uneven p orbitals, which aren't counted, often outweigh it.", "The gradients are those of the magnetic state, whose order, uneven filling of the orbitals or slight distortion can give a site a gradient or an asymmetry that the structure's symmetry forbids. Where it makes a site's atoms differ, the largest is given. Vzz runs from +2.81 to +2.94 at Mo. An NQR line leaves out the hyperfine field of that order, which would split it.", "The remaining notes are on the crystal's structure and ground state.", "Started from a learned potential's guess instead, DFT relaxes the crystal into another form, with space group Cmcm and 13.11 Å³ per atom, which is 10 meV per atom lower.", "The crystal lies 43 meV per atom above another structure of this formula, a measured one (COD 1535336) in space group P-1.", "The electrons with a U may settle in several states, and this is the lowest that a search found in this cell."]}, "run_times": {"this_property": ["r²SCAN+U single point with electric field gradients (24 atoms, 144 k-points, spin-polarised): 63 s on 16 vCPUs (AMD EPYC).", "r²SCAN+U single point (24 atoms, 144 k-points, spin-polarised): 85 s on 16 vCPUs (AMD EPYC).", "Together these used 39 vCPU-minutes."]}}